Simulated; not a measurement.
{"formula": "Tl4MnBr6", "space_group": "P4/mnc", "property": "magnetic ordering temperature, exchange couplings and magnons", "method": {"name": "r²SCAN+U+rVV10 (U = 1.7 eV on Mn) fit to collinear orders' energies, with a classical Monte Carlo", "program": "The DFT code and UppASD 6.0.2", "known_error": "On oxides and fluorides with a U it was mostly too low, and came within a quarter of the measured ordering temperature for 7 of 9 in our first test but only 1 of 11 in a second, where it gave 0.1 to 2 times the measured one, and it was far too high for a ferromagnetic iodide."}, "notes": ["These values belong to the calculated collinear order, which may well not be the real one, and another order would have others.", "The couplings are from the energies of collinear orders, with the relaxed crystal held. 12 runs were made, in cells of up to 44 atoms. The k-meshes have 8 to 27 points.", "The magnons are from linear spin-wave theory without anisotropy.", "The Curie–Weiss temperature is much rougher than an ordering temperature, and can have the wrong sign where couplings compete.", "A coupling's neighbours are the number of such pairs that an atom of its first site has, on average.", "With the same couplings, quantum spins S would have mean-field and Curie–Weiss temperatures (S + 1)/S times as large as these classical ones.", "With a U the couplings and magnons may still be too strong. Classical spins order too low, which can hide that in the temperature.", "The values leave out spin–orbit coupling.", "The remaining notes are on the crystal's structure and ground state.", "In our tests on five chlorides and bromides, the gap in r²SCAN with a U was up to 1.5 eV too narrow.", "With spin–orbit coupling a gap in r²SCAN+U+rVV10 is usually too narrow, so it needn't be nearer the real one than the gap without.", "r²SCAN+U+rVV10 can choose the wrong magnetic order, or give one to a crystal that really has none."], "caution": "Some of these results are doubtful; see the notes after them.", "structure": {"cell": {"a": 8.547, "c": 9.262}, "sites": [["Tl", "8g", 0.1458, 0.6458, 0.25], ["Mn", "2a", 0, 0, 0], ["Br", "4e", 0, 0, 0.2842], ["Br", "8h", 0.1377, 0.2951, 0]], "relaxed_in": "r²SCAN+U+rVV10 (U = 1.7 eV on Mn)", "starting_structure": "a calculated one from the Alexandria database"}, "values": {"neel_temperature_K": 1.3, "mean_field_temperature_K": 1.9, "curie_weiss_temperature_K": -3.6, "model_keeps_the_order": true, "magnon_bandwidth_meV": 0.23, "fastest_magnon_speed_km_per_s": 0.14, "mean_spins_with_what_they_induce_μB": {"Mn": 5.0}, "chief_couplings": [{"pair": "Mn–Mn", "distance_Å": 7.61, "neighbours": 8, "spins": "opposed", "J_meV": -0.09}, {"pair": "Mn–Mn", "distance_Å": 8.55, "neighbours": 4, "spins": "parallel", "J_meV": -0.03}, {"pair": "Mn–Mn", "distance_Å": 9.26, "neighbours": 2, "spins": "parallel", "J_meV": -0.04}]}, "ground_state": {"method": "r²SCAN+U+rVV10", "program": "dft", "energy_above_hull_meV_per_atom": 2, "magnetic_order": "antiferromagnetic"}, "notes_on_the_results": {"notes": ["They are fitted to E = −Σ J e·e over pairs of unit vectors, so a positive J favours parallel spins. There are 3 couplings, out to 9.3 Å, which take in those of longer bonds. The fit misses the energies by 0.00 meV per spin, where those energies span 0.70 meV per spin.", "All of one atom's couplings add up to: Mn +0.48 meV. In such a sum each counts as positive where it favours this order. In the model, parallel spins lie 0.70 meV per spin above this order, with the structure held.", "In the model this order is stable against every small turn, so no spiral, canting or other order lies lower.", "Couplings that oppose this order cancel 31% of those that favour it. The Monte Carlo's figure is sensitive to errors in that share.", "The remaining notes are on the crystal's structure and ground state.", "The spins lie 7.6 Å or more apart and hardly couple, so they would be paramagnetic at all but the lowest temperatures."]}, "run_times": {"this_property": ["r²SCAN+U+rVV10 single point, 12 runs (spin-polarised): from 5 s (22 atoms, 3×3×3 k-mesh) to 24 s (44 atoms, 8 k-points) on 16 vCPUs, summing to 2.8 min.", "UppASD, classical Heisenberg Monte Carlo temperature scan with the model's ground state and spin waves (2 spins and 14 couplings per cell, supercells of some thousands of spins): 22 s on 16 vCPUs (AMD EPYC).", "Together these used 50 vCPU-minutes."]}}